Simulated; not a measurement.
{"formula": "MnTa2O6", "space_group": "P4_2/mnm", "property": "band gap", "method": {"name": "HSE06, without phonons or spin–orbit coupling, but for the values that name the coupling", "program": "dft", "known_error": "In our tests on 44 magnetic insulators of 3d metals, HSE06 missed the measured gap, mostly an edge of absorption, by 0.7 eV on average, and was usually too wide."}, "notes": ["Whether the gap is direct is judged in the zone of the magnetic cell, which is twice as large as the crystal's primitive cell and folds its bands.", "Excitations within a partly filled d shell can absorb light far below this gap.", "That is with the moments along c, and is only an estimate, since a magnet's band edges may be other states in the two methods.", "The remaining notes are on the crystal's structure and ground state.", "r²SCAN+U can choose the wrong magnetic order, or give one to a crystal that really has none."], "values": {"band_gap_eV": 3.22, "gap_type": "direct", "least_direct_gap_eV": 3.22, "band_gap_with_spin_orbit_eV": 3.21, "sizes_of_the_largest_moments_within_atomic_spheres_μB": {"Mn": 4.22}}, "structure": {"cell": {"a": 4.78, "c": 9.317}, "sites": [["Mn", "2a", 0, 0, 0], ["Ta", "4e", 0, 0, 0.3324], ["O", "4f", 0.3151, 0.3151, 0], ["O", "8j", 0.293, 0.293, 0.3182]], "relaxed_in": "r²SCAN+U (U = 1.7 eV on Mn)", "starting_structure": "a calculated one from the Materials Project"}, "ground_state": {"method": "r²SCAN+U", "program": "dft", "energy_above_hull_meV_per_atom": 10, "band_gap_eV": 2.32, "band_gap_with_spin_orbit_eV": 2.31, "magnetic_order": "antiferromagnetic"}, "notes_on_the_results": {"notes": ["The gap with spin–orbit coupling is HSE06's, less the 0.01 eV that the coupling takes from the gap in r²SCAN+U on this structure.", "The remaining notes are on the crystal's structure and ground state.", "The crystal lies 10 meV per atom above another structure of this formula, a measured one (COD 8103683) in space group Pbcn."]}, "run_times": {"this_property": ["HSE06 single point with band energies (36 atoms, 45 k-points, bands at 9 k-points, spin-polarised): 2.1 min on 32 vCPUs (AMD EPYC)."]}}